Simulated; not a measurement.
{"formula": "BaSr(O2)2", "space_group": "C2/m", "property": "electronic permittivity and Born charges", "method": {"name": "HSE06 perturbation theory, with the ions held, on the structure from r²SCAN", "program": "dft", "known_error": "In our tests of HSE06 on 19 crystals without moments, the electronic permittivity was typically 2% from the measured one, and at worst 35% too low."}, "notes": ["The indices and the reflectance, at normal incidence, hold well below the gap and above the vibrations, and the polarisability is by Clausius and Mossotti's relation. A single permittivity is a mean over directions, and the single index and the reflectance follow from the mean electronic permittivity. The principal indices are listed lowest first, and the birefringence is their spread.", "Tensors have x along a and y in the plane of a and b, and a Born tensor is that of the atom at its site's listed position, with a row for each direction of the field. An element's sites are numbered in the structure's order.", "The structure's stability wasn't tested in HSE06.", "The remaining notes are on the crystal's structure and ground state.", "The gap in r²SCAN is typically 20 to 30% too narrow, by our tests."], "values": {"electronic_permittivity": 3.11, "refractive_index": 1.76, "principal_refractive_indices": [1.727, 1.734, 1.827], "birefringence": 0.1, "reflectance_below_the_gap": 0.076, "electronic_polarisability_Å3_per_formula_unit": 9.21, "electronic_permittivity_tensor": [[3.33, 0, -0.06], [0, 3.01, 0], [-0.06, 0, 2.99]], "born_charges_e": [{"site": "Ba", "mean": 2.79, "tensor": [[2.69, 0, 0.05], [0, 2.96, 0], [-0.13, 0, 2.73]]}, {"site": "Sr", "mean": 2.62, "tensor": [[2.59, 0, 0.09], [0, 2.65, 0], [0.11, 0, 2.62]]}, {"site": "O1", "mean": -1.35, "tensor": [[-1.32, 0, 0.02], [0, -1.28, 0], [0.01, 0, -1.44]]}, {"site": "O2", "mean": -1.36, "tensor": [[-1.32, 0, -0.09], [0, -1.53, 0], [0, 0, -1.23]]}]}, "structure": {"cell": {"a": 6.689, "b": 5.196, "c": 5.378, "beta": 91.02}, "sites": [["Ba", "2a", 0, 0, 0], ["Sr", "2d", 0, 0.5, 0.5], ["O", "4i", 0.1111, 0, 0.4974], ["O", "4i", 0.3957, 0, 0.044]], "relaxed_in": "r²SCAN", "starting_structure": "a calculated one from the Open Quantum Materials Database"}, "ground_state": {"method": "r²SCAN", "program": "dft", "energy_above_hull_meV_per_atom": 37, "magnetic_order": "none"}, "run_times": {"this_property": ["HSE06 single point (6 atoms, 36 k-points): 6 s on 16 vCPUs (AMD EPYC).", "HSE06 DFPT permittivity and Born charges with their ground state (6 atoms, 36 k-points, 48-point k-mesh for the field's response in a reduced basis, 3×3×3 k-mesh for the exact exchange in that response): 13 min on 16 vCPUs (AMD EPYC).", "Together these used 3.4 vCPU-hours."]}}